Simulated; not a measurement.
{"formula": "Ca2PtRhO6", "space_group": "C2/m", "property": "magnetic ground state among collinear orders", "method": {"name": "r²SCAN", "program": "dft", "known_error": "On insulators without a U in our tests, it told rightly whether a magnet has a net moment or is an antiferromagnet in 124 of 135, missed measured ordered moments by 0.4 μB on average, and gave an order to 9 of 22 that really have none. Its competing phases and elements may have used one too. Put on one zero, their energies agreed within 0.13 meV per atom in nine of ten, but about one magnetic run in fifty ended in another state."}, "notes": ["The moments are spins alone, and a site's is that within a sphere whose radius is about 0.4 of its atom's shortest bond. That holds only a third to three quarters of a 4d or 5d ion's spin.", "A label such as O1 counts that element's sites, in the structure's order.", "The values with spin–orbit coupling rest on a further run, with no atom moved and the spins started along c. All the others leave it out.", "The magnetic orders were compared without spin–orbit coupling, which is strong on Rh, and can change which is lowest."], "caution": "Some of these results are doubtful; see the notes after them.", "values": {"magnetic_order": "antiferromagnetic", "kind_of_order_is_decided_in_this_method": true, "net_moment_μB_per_formula_unit": 0.0, "site_moments_μB": {"Rh": [0.47, -0.47], "O1": [0.12, -0.12], "O3": [0.04, -0.04]}, "with_spin_orbit": {"sizes_of_spin_moments_μB": {"Rh": 0.47}}, "without_it_on_the_same_k_points": {"sizes_of_spin_moments_μB": {"Rh": 0.47}}, "list_of_orders": [{"order": "the ground state's order (spins opposed in none of the Rh–Rh pairs at 3.13 Å, none at 5.18 Å and all at 7.29 Å)", "energy_meV_per_magnetic_atom": -8.8}, {"order": "spins opposed in none of the Rh–Rh pairs at 3.13 Å, all at 5.18 Å and all at 7.29 Å", "energy_meV_per_magnetic_atom": -8.6}, {"order": "spins opposed in half of the Rh–Rh pairs at 3.13 Å, 1/4 at 5.18 Å and all at 7.29 Å", "energy_meV_per_magnetic_atom": -6.0}, {"order": "parallel spins", "energy_meV_per_magnetic_atom": 0}, {"order": "spins opposed in all of the Rh–Rh pairs at 3.13 Å, half at 5.18 Å and none at 7.29 Å", "energy_meV_per_magnetic_atom": 8.7}]}, "structure": {"cell": {"a": 9.874, "b": 3.126, "c": 7.289, "beta": 90.42}, "sites": [["Ca", "4i", 0.2489, 0, 0.2572], ["Pt", "2a", 0, 0, 0], ["Rh", "2c", 0, 0, 0.5], ["O", "4i", 0.0776, 0, 0.7475], ["O", "4i", 0.3703, 0, 0.9554], ["O", "4i", 0.3727, 0, 0.5513]], "relaxed_in": "r²SCAN", "starting_structure": "a calculated one, made by putting other elements into a structure from the Materials Project or the Crystallography Open Database and relaxing it with the learned potential PET-OMat"}, "ground_state": {"method": "r²SCAN", "program": "dft", "energy_above_hull_meV_per_atom": 0}, "notes_on_the_results": {"notes": ["By their coarse meshes of k-points, the list's energies can be several meV off.", "Spins are parallel out to 6.81 Å, and opposed in all of the Rh–Rh pairs at 7.29 Å and in all at 7.93 Å. The spins form alternating (001) layers, 7.3 Å apart.", "This is the lowest state found from 11 collinear starts. The list's distances and energies, per Rh, are from rougher runs with fewer k-points, on the structure relaxed from parallel spins. With the two compared states relaxed and with the full k-points, this state lies 9.8 meV per Rh below parallel spins. The list leaves out further states, from +1.1 up.", "Without a U, the gap in r²SCAN of a compound with moments on an open d shell can be several times too narrow."]}}